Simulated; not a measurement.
{"formula": "HgCd4S5", "space_group": "R3m", "property": "surface energy and band edges", "of": {"face": "(1 0 -1 1)", "terminations": ["S, with Cd at 0.18 Å, S at 0.72 Å, Cd at 0.90 Å, S at 1.43 Å, Cd at 1.61 Å, S at 2.15 Å and Cd at 2.33 Å beneath it as cut", "Hg, with S at 0.18 Å beneath it as cut"]}, "method": {"name": "r²SCAN+rVV10 on a slab", "program": "dft"}, "notes": ["The cut breaks 7.1 Cd–S (2.53 to 2.54 Å) and 2.8 Hg–S (2.55 Å) bonds per nm², for the two new faces together.", "The slab's two sides differ, so its energy and stress are their means, and any pair of numbers is in the order of the terminations.", "The slab is bare and stoichiometric. A learned potential (PET-OMat) chose its cut.", "The values leave out spin–orbit coupling.", "The remaining notes are on the crystal's structure and ground state.", "Without spin–orbit coupling, a narrow gap in r²SCAN+rVV10 of a compound of Sb, Te, Hg or Tl can be too wide as well as too narrow."], "caution": "Some of these results are doubtful; see the notes after them.", "structure": {"cell": {"a": 4.144, "c": 50.699}, "sites": [["Hg", "3a", 0, 0, 0], ["Cd", "3a", 0, 0, 0.1997], ["Cd", "3a", 0, 0, 0.3999], ["Cd", "3a", 0, 0, 0.5995], ["Cd", "3a", 0, 0, 0.7999], ["S", "3a", 0, 0, 0.0503], ["S", "3a", 0, 0, 0.2497], ["S", "3a", 0, 0, 0.45], ["S", "3a", 0, 0, 0.6494], ["S", "3a", 0, 0, 0.8499]], "relaxed_in": "r²SCAN+rVV10", "starting_structure": "a calculated one from the Alexandria database", "slab": {"atoms": 50, "thickness_A": 17.9, "surface_cell": {"a": 4.14, "b": 17.07, "gamma": 97.0}}}, "values": {"mean_surface_energy_J_per_m2": null, "ionisation_energy_eV": null, "electron_affinity_eV": null}, "ground_state": {"method": "r²SCAN+rVV10", "program": "dft", "energy_above_hull_meV_per_atom": 12, "magnetic_order": "none"}, "notes_on_the_results": {"notes": ["As cut, the slab has an electric field inside, from a polar cut or from charge that passes between its sides, and it wasn't relaxed. Another termination of this face needn't have one. Such a field tilts a slab's levels, and makes its energy depend on its thickness. So its figures are unreliable, and none is given as a value."], "on_the_method": {"known_error": "None applies, since it gives no value."}}, "run_times": {"this_property": ["The learned potential PET-OMat, first guess at the structure, which DFT may not use (10 atoms): 9 s on 4 vCPUs (AMD EPYC).", "The learned potential PET-OMat, screening and relaxations of candidate slabs, 4 runs (at most 128 atoms): from 59 s (1 face) to 5.3 min (14 faces) on 16 vCPUs (AMD EPYC), summing to 11 min.", "r²SCAN+rVV10 relaxation in a fixed cell, 4 runs (cell with vacuum): from 54 s (50 atoms, 8 k-points, 5 steps) to 2.3 min (80 atoms, 6 k-points, 4 steps) on 16 vCPUs (AMD EPYC), summing to 6.0 min.", "r²SCAN+rVV10 single point, 4 runs: from 27 s (10 atoms, 136 k-points) to 3.1 min (50 atoms, 8 k-points, cell with vacuum) on 4 vCPUs, summing to 4.7 min.", "r²SCAN+rVV10 single point, 18 runs: from 17 s (10 atoms, 119 k-points) to 9.6 min (100 atoms, 28 k-points, cell with vacuum) on 16 vCPUs, summing to 37 min.", "r²SCAN+rVV10 single point (80 atoms, 7 k-points, cell with vacuum): 5 s on one H100 GPU.", "r²SCAN+rVV10 single point with band energies (80 atoms, 8 k-points, bands at 17 k-points, cell with vacuum): 9 s on one H100 GPU.", "r²SCAN+rVV10 single point with band energies (10 atoms, 100 k-points, bands at 1 k-point): 15 s on 4 vCPUs (Intel Xeon 6975P-C).", "r²SCAN+rVV10 single point with band energies (80 atoms, 7 k-points, bands at 15 k-points, cell with vacuum): 3.6 min on 16 vCPUs (AMD EPYC).", "HSE06 single point (10 atoms, 100 k-points): 22 s on 16 vCPUs (AMD EPYC).", "HSE06 single point, 2 runs (50 atoms, cell with vacuum): 13 min (3 k-points) and 52 min (4 k-points) on 16 vCPUs (AMD EPYC).", "Together these used 33 vCPU-hours and 14 s of an H100.", "These runs were for 6 cuts of its faces together."]}}